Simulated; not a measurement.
{"formula": "Pb2Bi2Se5", "space_group": "P-3m1", "property": "Seebeck coefficient against doping and temperature", "of": {"carriers": "holes"}, "method": {"name": "Boltzmann equation at a constant relaxation time, on r²SCAN's bands with spin–orbit coupling and without rVV10", "program": "The DFT code and BoltzTraP2 26.3.1", "known_error": "In our tests on 18 doped crystals with gaps under 1 eV in r²SCAN, it missed 76 measured coefficients by 24 μV/K in the median, and nine in ten by under 100. Our checks add no k-points between the lines that a note describes, so a value can occasionally be off by several times what they show, above all where many bands cross near an edge, as in a supercell."}, "notes": ["Each mass is that of one parabolic band with as many holes and the same conductivity or Seebeck coefficient. Those are of the holes alone, and count the undoped crystal's own among them.", "The values without an axis are for grains of all orientations side by side.", "While one sign of carrier conducts, the coefficient depends on how the relaxation time changes with energy, and not on its length. The second set of values has scattering in proportion to the density of states, which in doped crystals missed measurements by more, nearly always falling short, and sometimes had the wrong sign.", "The highest power factor is sought among the dopings of 10¹⁷ to 10²¹ per cm³ that give the coefficient the carriers' own sign, and leave the Fermi level within 0.5 eV of the gap.", "Doping only moves the Fermi level in the static crystal's bands, which is crude at 10²¹ per cm³. Phonon drag and polarons are left out, and whether the crystal can be so doped or so heated isn't calculated.", "The remaining notes are on the crystal's structure and ground state.", "The ground state's two gaps alone don't show whether spin–orbit coupling has inverted the bands.", "Without spin–orbit coupling, the gap in r²SCAN+rVV10 of a compound of Pb, Bi or Po can be far wider than the real one, as it is in PbTe and Bi₂Te₃.", "With spin–orbit coupling a gap in r²SCAN+rVV10 is usually too narrow, unless the bands are inverted, so it needn't be nearer the real one than the gap without."], "caution": "Some of these results are doubtful; see the notes after them.", "values": {"net_doping_per_cm3": [1e+18, 1e+19, 1e+20, 1e+21], "seebeck_coefficient_microvolt_per_K": {"300 K": [364, 236, 172, 63], "600 K": [86, 345, 262, 105], "900 K": [68, 150, 294, 138]}, "seebeck_coefficient_with_scattering_by_density_of_states_microvolt_per_K": {"300 K": [210, 70, 13, 15], "600 K": [-133, 9, 67, 32], "900 K": [-101, -98, 31, 46]}, "seebeck_coefficient_by_axis_microvolt_per_K": {"a": {"300 K": [358, 228, 158, 63], "600 K": [39, 318, 252, 105], "900 K": [18, 99, 282, 138]}, "c": {"300 K": [396, 282, 219, 63], "600 K": [330, 436, 289, 105], "900 K": [347, 374, 323, 138]}}, "conductivity_over_relaxation_time_1e18_per_ohm_m_s": {"300 K": [0.094, 0.79, 6.5, 55], "600 K": [0.43, 0.74, 5.9, 47], "900 K": [1.6, 1.7, 5.1, 40]}, "conductivity_over_relaxation_time_by_axis_1e18_per_ohm_m_s": {"a": {"300 K": [0.12, 0.99, 7.6, 57], "600 K": [0.55, 0.86, 6.5, 49], "900 K": [2.1, 2.1, 5.5, 41]}, "c": {"300 K": [0.045, 0.39, 4.4, 53], "600 K": [0.21, 0.51, 4.7, 44], "900 K": [0.76, 0.95, 4.2, 36]}}, "undoped_seebeck_coefficient_microvolt_per_K": {"300 K": -83, "600 K": 28, "900 K": 59}, "undoped_seebeck_coefficient_with_scattering_by_density_of_states_microvolt_per_K": {"300 K": -205, "600 K": -140, "900 K": -101}, "undoped_seebeck_coefficient_by_axis_microvolt_per_K": {"a": {"300 K": -97, "600 K": -17, "900 K": 9}, "c": {"300 K": 6, "600 K": 282, "900 K": 342}}, "undoped_conductivity_over_relaxation_time_1e18_per_ohm_m_s": {"300 K": 0.023, "600 K": 0.44, "900 K": 1.6}, "undoped_conductivity_over_relaxation_time_by_axis_1e18_per_ohm_m_s": {"a": {"300 K": 0.029, "600 K": 0.56, "900 K": 2.1}, "c": {"300 K": 0.0093, "600 K": 0.2, "900 K": 0.74}}, "undoped_carriers_of_each_sign_per_cm3": {"300 K": 8.8e+16, "600 K": 2.7e+18, "900 K": 1.4e+19}, "fermi_level_below_the_valence_band_top_eV": {"300 K": [-0.03, 0.04, 0.13, 0.27], "600 K": [-0.11, -0.05, 0.07, 0.25], "900 K": [-0.16, -0.13, 0.0, 0.21]}, "conductivity_mass_in_electron_masses": {"300 K": [0.31, 0.36, 0.43, 0.51], "600 K": [0.45, 0.45, 0.48, 0.59], "900 K": [0.57, 0.57, 0.59, 0.71]}, "seebeck_mass_in_electron_masses": {"300 K": [0.41, 0.61, 1.6, 2.1], "600 K": [1.4, 1.5, 1.7, 1.9], "900 K": [1.7, 1.7, 1.8, 1.8]}, "highest_power_factor_over_relaxation_time_1e10_W_per_m_K2_s": {"300 K": 27, "600 K": 61, "900 K": 80}, "doping_at_that_power_factor_per_cm3": {"300 K": 4e+20, "600 K": 5e+20, "900 K": 6e+20}, "seebeck_coefficient_at_that_power_factor_microvolt_per_K": {"300 K": 110, "600 K": 154, "900 K": 172}, "gap_of_these_bands_eV": 0.17}, "structure": {"cell": {"a": 4.223, "c": 16.877}, "sites": [["Pb", "2d", "1/3", "2/3", 0.1089], ["Bi", "2c", 0, 0, 0.3298], ["Se", "1a", 0, 0, 0], ["Se", "2d", "1/3", "2/3", 0.4186], ["Se", "2d", "1/3", "2/3", 0.7833]], "relaxed_in": "r²SCAN+rVV10", "starting_structure": "a calculated one from the Materials Project"}, "ground_state": {"method": "r²SCAN+rVV10", "program": "dft", "energy_above_hull_meV_per_atom": 3, "magnetic_order": "none"}, "notes_on_the_results": {"notes": ["The undoped crystal's own electrons and holes change the coefficient by 10 μV/K or more up to 10¹⁸ per cm³ at 300 K, up to 10¹⁹ at 600 K and up to 10²⁰ at 900 K, and the second set's often at heavier doping and lower temperature too. Those values hang on the gap, and on giving electrons and holes the same relaxation time. r²SCAN usually makes a gap too narrow. HSE06 gives these bands a gap of 0.30 eV.", "The bands have a gap of 0.17 eV, against a gap of 0.76 eV without spin–orbit coupling.", "The sums count the calculated bands' states within 1.2 eV of the band edges, with BoltzTraP2's limit on the Fermi function's argument (fd._FD_XMAX) set to 60. For the second set, our script finds the mean squared velocity at each energy in bins of 0.005 meV, on up to eight randomly shifted k-meshes.", "BoltzTraP2 interpolated the bands from 1,475 k-points that symmetry leaves distinct, and misses further points near the edges by about 1 meV. The crystal's lattice planes lie up to 16.9 Å apart, so each k-point near a band edge was put on a line of 16 across the zone, at right angles to those planes. As a check, the sums were repeated with lines of half as many, and with a Fourier series that is smoother from one line to the next, and on a coarser mesh of the interpolated bands, each time with other random shifts. That changes the given tables of Seebeck coefficients and conductivities by 2% or less, with a coefficient's size taken as at least 86 μV/K and at most 500.", "The undoped values hang on the gap, and the coefficient above all on the assumption that electrons and holes have the same relaxation time. At 600 and 900 K the two sets disagree even in its sign, so the bands alone don't settle it. At 300 K they hold only for a perfect crystal, since a real one's defects can outnumber so few carriers."]}, "run_times": {"this_property": ["r²SCAN single point, 2 runs (9 atoms): 4 s (36 k-points) and 9 s (225 k-points) on 4 vCPUs.", "r²SCAN single point with band energies, 2 runs (9 atoms, 144 k-points): 18 s (bands at 5 k-points) and 26 s (bands at 95 k-points) on 4 vCPUs (Intel Xeon).", "r²SCAN+SOC single point with band energies, 4 runs (9 atoms, 98 k-points): from 10 s (bands at 3 k-points) to 25 s (bands at 78 k-points) on 16 vCPUs, summing to 73 s.", "r²SCAN+SOC single point with band energies, 6 runs (9 atoms, 98 k-points): from 44 s (bands at 223 k-points) to 3.3 min (bands at 222 k-points) on 16 vCPUs (Intel Xeon), summing to 8.0 min.", "BoltzTraP2, band interpolation and Boltzmann transport, 4 runs (9 atoms, 7 bands): from 32 s (743 irreducible k-points) to 64 s (1,475 irreducible k-points) on 4 vCPUs (Intel Xeon), summing to 3.1 min.", "Together these used 2.7 vCPU-hours."]}}